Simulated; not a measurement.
{"formula": "CaAl2", "space_group": "Fd-3m", "property": "the thermal expansion, the Grüneisen parameter, and the volume and bulk modulus when warm", "method": {"name": "quasi-harmonic phonons, starting from the crystal as relaxed in r²SCAN", "program": "The DFT code; the learned potential PET-OMAD; the learned potential PET-MAD; the learned potential PET-OMat", "settings": {"functional": "r2SCAN", "axes": false}, "run_in": "r²SCAN", "by_quantity": ["bulk modulus: r²SCAN, Reuss's bound at 300 K", "Grüneisen parameter, linear thermal expansion: r²SCAN, quasi-harmonic to first order, at 300 K", "heat capacity: r²SCAN, quasi-harmonic to first order, at constant pressure, with the electrons' part, if any, at 300 K", "mean linear thermal expansion: r²SCAN, quasi-harmonic to first order"], "in_general": "Phonons at a few wavevectors are calculated with the crystal pulled and pushed, after relaxing it in the chosen functional. Grüneisen's relation gives the expansion, at the volume of 0 K. Further anharmonicity and magnetic disorder are left out. For 50 simple crystals at 300 K, PBEsol and r²SCAN were typically 5–10% off measurement, and one time in ten a quarter off (Adachi, 2009; Corruccini and Gniewek, 1961; others). The DFT code gives the forces and stresses. Our own scripts take the compliance and the phonons by finite differences, and sum over the modes. Learned potentials, on structures that they relaxed, usually guide the choice of wavevectors and swelling.", "caveats": ["Learned potentials only chose its wavevectors and screened its stability.", "Here the full approximation takes each frequency as a straight line in the strain. In our test on seven cubic crystals, a fifth to a third of its rise over the first-order value came from that simplification.", "This first-order formula was chosen here over the full quasi-harmonic one because it matched measured expansions better, and this crystal may have been among those compared."]}, "values": {"mean_linear_thermal_expansion_at_300_K_by_r²SCAN_in_10⁻⁶/K": 16.2, "mean_linear_thermal_expansion_from_300_to_1000_K_by_r²SCAN_in_10⁻⁶/K": 17.3, "mean_Grüneisen_parameter_at_300_K_by_r²SCAN": 1.58, "thermal_pressure_coefficient_at_300_K_by_r²SCAN_in_MPa/K": 2.87, "Reuss_bulk_modulus_at_300_K_by_r²SCAN_in_GPa": "57.2 (and 60.7 at 0 K without vibrations)", "heat_capacity_at_constant_pressure_at_300_K_by_r²SCAN_in_J/(K·mol_of_atoms)": 23.9, "volume_at_300_K_with_vibrations_by_r²SCAN_in_Å³_per_atom": "21.56 (and 21.19 without them)", "mean_linear_thermal_expansion_at_300_K_in_the_full_quasi-harmonic_approximation_by_r²SCAN_in_10⁻⁶/K": 17.4, "share_of_the_positive_part_of_the_expansion_at_300_K_that_modes_with_a_negative_Grüneisen_parameter_cancel_by_r²SCAN_in_%": 0}, "structure": {"origin_choice": 2, "cell": {"a": 7.983}, "sites": [["Ca", "8a", 0.125, 0.125, 0.125], ["Al", "16d", 0.5, 0.5, 0.5]], "relaxed_in": "r²SCAN", "starting_structure": "a measured one from the Crystallography Open Database"}, "notes_on_the_results": {"notes": ["Thermal expansion, quasi-harmonic to first order, in the DFT code with r²SCAN. The phonons are frozen waves at 3 special wavevectors, in supercells of up to 24 atoms, with the crystal pulled and pushed by up to 0.8%. The wavevectors were chosen by the learned potentials PET-OMAD and PET-MAD, which give 9.3 and 16.0 × 10⁻⁶/K for the mean coefficient, on structures that the potentials relaxed and DFT didn't. In our tests such a set typically missed a denser one's mean coefficient by 1%, and one time in ten by 4%.", "At 300 K the mean linear coefficient is 16.2 × 10⁻⁶/K. The mean coefficient is 9.1 at 100 K, 14.6 at 200 K, 16.8 at 400 K, 17.1 at 500 K, 17.4 at 700 K and 17.7 at 1000 K, and averages 17.3 from 300 to 1000 K. By 1300 K its mean length has changed by over 1.7%, beyond which this first-order theory isn't trusted. At face value, and if the crystal stays solid, it gives 17.9 at 1300 K. The modes and the stiffness are kept as at 0 K, so a real crystal's coefficient usually rises further when hot.", "At 300 K the coefficient is the mean Grüneisen parameter, 1.58, times the heat capacity, 1.82 J/(K cm³), over three times the bulk modulus, 59.1 GPa by Reuss's bound, all at the volume that zero-point motion gives at 0 K. The first two multiply to the thermal pressure coefficient, by which the pressure rises at fixed volume: 2.87 MPa/K. The full quasi-harmonic approximation, which lets the crystal soften as it swells, gives 17.4 × 10⁻⁶/K, which is no surer. Here the full approximation takes each frequency as a straight line in the strain. In our test on seven cubic crystals, a fifth to a third of its rise over the first-order value came from that simplification.", "The lowest third of the modes, at 146 cm⁻¹ on average and with 61% of their kinetic energy on Ca, have a Grüneisen parameter of 1.38, and add 4.8 × 10⁻⁶/K to the mean coefficient. For the middle third (195 cm⁻¹, 76% on Al) those are 1.48 and 5.0, and for the highest (251 cm⁻¹, 84% on Al) 1.92 and 6.2. In our test, a finer set of wavevectors typically moved such a parameter by under 0.1, but by up to 0.4, and a frequency by up to 6%. The electrons add 0.1 × 10⁻⁶/K to the mean coefficient. No mode at these wavevectors has a negative Grüneisen parameter.", "Zero-point motion changes the static crystal's volume by +0.76%, and warming to 300 K by a further +0.94%, which makes 21.56 Å³ per atom. That takes the bulk modulus from the static crystal's 60.7 GPa to 57.2. The heat capacity at 300 K is 23.4 J/(K·mol of atoms) at constant volume, and 23.9 at constant pressure. Of each, 0.3 is the electrons'.", "The calculated modes' frequencies follow, in cm⁻¹ at the volume of 0 K, with each one's Grüneisen parameter under an even pressure in brackets. At q = (1/2, 0, 0), which stands for 25.0% of the zone: 2 × 86 (1.41), 131 (1.66), 2 × 170 (1.47), 172 (1.26), 188 (1.65), 2 × 192 (1.19), 196 (2.05), 197 (1.12), 2 × 204 (1.61), 222 (1.97), 2 × 251 (1.94), 261 (2.03), 325 (2.03). At q = (1/2, 1/2, 0), which stands for 50.0% of the zone: 111 (1.36), 115 (1.37), 158 (1.36), 159 (1.45), 170 (1.22), 173 (1.66), 180 (1.49), 189 (1.26), 196 (1.25), 198 (1.20), 203 (1.68), 206 (1.70), 223 (1.63), 234 (1.79), 237 (2.07), 245 (1.90), 257 (2.03), 314 (2.05). At W, which stands for 25.0% of the zone: 2 × 147 (1.64), 2 × 156 (1.23), 2 × 159 (1.08), 2 × 170 (1.51), 2 × 197 (1.32), 2 × 223 (1.98), 2 × 225 (1.71), 2 × 229 (1.76), 2 × 279 (2.14). Here q is in the reciprocal axes of the conventional cell.", "In DFT the crystal is stable at the wavevectors that were calculated, near the volume that zero-point motion gives it, and hasn't been tested elsewhere. The electrons are smeared by 0.25 eV, which can hide an instability that comes from states near the Fermi level. The crystal is stable throughout the zone in the learned potentials PET-OMAD, PET-MAD and PET-OMat, on structures that the potentials relaxed and DFT didn't. Left out are defects, melting and other changes of phase, and any anharmonicity beyond the modes' shift with strain."], "on_the_method": {"caveats": ["The wavevectors were chosen by the learned potentials PET-OMAD and PET-MAD, which give 9.3 and 16.0 × 10⁻⁶/K for the mean coefficient, on structures that the potentials relaxed and DFT didn't. In our tests such a set typically missed a denser one's mean coefficient by 1%, and one time in ten by 4%.", "For the middle third (195 cm⁻¹, 76% on Al) those are 1.48 and 5.0, and for the highest (251 cm⁻¹, 84% on Al) 1.92 and 6.2. In our test, a finer set of wavevectors typically moved such a parameter by under 0.1, but by up to 0.4, and a frequency by up to 6%."]}}, "run_times": {"this_calculation": ["The learned potential PET-OMAD, relaxation, and quasi-harmonic phonons in supercells (6-atom unit cell): 59 s on 4 vCPUs (AMD EPYC).", "The learned potential PET-MAD, relaxation, and quasi-harmonic phonons in supercells (6-atom unit cell): 75 s on 4 vCPUs (AMD EPYC).", "The learned potential PET-OMat, relaxation, and quasi-harmonic phonons in supercells (6-atom unit cell): 58 s on 4 vCPUs (AMD EPYC).", "r²SCAN single point, 6 runs (6 atoms, 9×9×9 k-mesh): 3 s each on 4 vCPUs (AMD EPYC), summing to 18 s.", "r²SCAN single point, 14 runs (24 atoms): from 12 s (60 k-points) to 49 s (72 k-points) on 16 vCPUs, summing to 4.8 min.", "Together these used 91 vCPU-minutes."]}}